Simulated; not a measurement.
{"formula": "Zn3Al4", "space_group": "C2/m", "property": "plasma frequency and Fermi velocity", "method": {"name": "r²SCAN", "program": "The DFT code and BoltzTraP2 26.3.1", "known_error": "In our tests on 28 metals, its plasma frequencies missed the measured ones by 13% in the median and were mostly too high, most of all in the magnets Fe and FeSn, at 1.7 and 2.6 times the measured."}, "notes": ["BoltzTraP2 interpolated the bands from 3737 irreducible k-points. The sums over the Fermi surface are at 300 K, without spin–orbit coupling. The plasma frequency is Drude's, unscreened. All electrons are taken to have one mean free path λ, which isn't calculated. Correlations that make electrons heavier are left out."], "structure": {"cell": {"a": 12.716, "b": 2.83, "c": 6.845, "beta": 116.55}, "sites": [["Zn", "2a", 0, 0, 0], ["Zn", "4i", 0.2236, 0, 0.1497], ["Al", "4i", 0.0793, 0, 0.7092], ["Al", "4i", 0.3645, 0, 0.6035]], "relaxed_in": "r²SCAN", "starting_structure": "a calculated one from the Alexandria database"}, "values": {"plasma_frequency_eV": 9.38, "rms_fermi_velocity_1e5_m_per_s": 12.4, "resistivity_times_mean_free_path_1e-16_ohm_m2": 7.46, "lowest_plasma_frequency_eV": 8.75, "highest_plasma_frequency_eV": 10.3, "resistivity_times_mean_free_path_along_best_axis_1e-16_ohm_m2": 6.51, "resistivity_times_mean_free_path_along_worst_axis_1e-16_ohm_m2": 8.24}, "ground_state": {"method": "r²SCAN", "program": "dft", "energy_above_hull_meV_per_atom": 70, "magnetic_order": "none"}, "notes_on_the_results": {"notes": ["The plasma frequency is 10.30 eV at 13° from c, 9.01 at 13° from the normal to the bc plane and 8.75 along b, with a root mean square of 9.38. On their own k-mesh, these sums have 0.35 states per eV and atom at the Fermi level.", "The resistivity times λ is 6.51 × 10⁻¹⁶ Ω m² at 7° from c, 7.87 at 7° from the normal to the bc plane and 8.24 along b, with a harmonic mean of 7.46."]}, "run_times": {"this_property": ["r²SCAN single point with band energies, 10 runs (7 atoms, 450 k-points): from 5 s to 12 s (both of those: bands at 320 k-points) on 16 vCPUs, summing to 82 s.", "BoltzTraP2, band interpolation and Boltzmann transport, 3 runs (7 atoms): from 11 s (5 bands, 205 irreducible k-points) to 19 s (5 bands, 1,574 irreducible k-points) on 4 vCPUs (Intel Xeon), summing to 43 s.", "BoltzTraP2, band interpolation and Boltzmann transport (7 atoms, 6 bands, 3,737 irreducible k-points): 49 s on 32 vCPUs (AMD EPYC).", "Together these used 51 vCPU-minutes."]}}